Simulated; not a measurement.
{"formula": "WFe4Pd", "space_group": "F-43m", "property": "magnetic moments under pressure", "method": {"name": "r²SCAN, from cells of slightly less and more volume with the shape and atoms relaxed, at 0 K", "program": "dft", "known_error": "In our tests of r²SCAN on three strongly magnetic metals, the net moment's fall with pressure was within 12% of the measured one in two of them, but three times too small in YFe₂, and in 29 crystals whose d ln m/d ln V was 1 or more, another meta-GGA found no magnetic order in half, and typically differed by a factor of two in the rest."}, "notes": ["The values leave out spin–orbit coupling.", "The remaining notes are on the crystal's structure and ground state.", "r²SCAN puts the magnetic metals Cr, Fe and Co too low in energy beside many of their compounds, so one that has been made can seem unstable, most of all where that element is among its competing phases.", "The magnetic orders were compared without spin–orbit coupling, which is strong on W, and can change which is lowest.", "r²SCAN can give a metal moments that are too large, or that the real one lacks, and can choose the wrong order."], "values": {"log_moment_slope_with_log_volume": 1.21, "hydrostatic_bulk_modulus_GPa": 189}, "structure": {"cell": {"a": 6.727}, "sites": [["W", "4a", 0, 0, 0], ["Fe", "16e", 0.6259, 0.6259, 0.6259], ["Pd", "4c", 0.25, 0.25, 0.25]], "relaxed_in": "r²SCAN", "starting_structure": "a calculated one from the Alexandria database"}, "ground_state": {"method": "r²SCAN", "program": "dft", "energy_above_hull_meV_per_atom": 158, "magnetic_order": "ferrimagnetic"}, "notes_on_the_results": {"notes": ["With 2% less and more volume (steps of 0.02 in ln V), and the shape and atoms relaxed, in the same magnetic order, the pressure changes by +3.95 and −3.60 GPa, which is a bulk modulus of 189 GPa.", "The integral of the spin density's size, which is 2.03 μB per atom, changes by −2.48% when squeezed and by +2.37% when stretched, so d ln m/d ln V is 1.21. The net moment changes by −0.153 and +0.151 μB per formula unit."]}, "run_times": {"this_property": ["r²SCAN relaxation in a fixed cell, 3 runs (6 atoms, 11×11×11 k-mesh, spin-polarised, 3 steps): 8 to 13 s each on 16 vCPUs (Intel Xeon), summing to 32 s."]}}